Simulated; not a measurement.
{"case": "Ge in place of Si at the interface of TiN(001) on Si(001)", "method": "The results below are calculated by density functional theory, and not measured. Each follows the name of its functional. The learned potential PET-MAD relaxed 184 starting structures. From its lowest, r²SCAN in our DFT code (PAW, 500 eV, Gaussian smearing of 0.1 eV) relaxed 14 to 0.02 eV/Å on a shifted 3×3 k-mesh, and gave the listed sites' values on 5×5. The slab has a dipole correction. Its two ends are held, at the distance that PET-MAD's relaxation or else the clean cell gave, unless r²SCAN's stress across it was over 0.3 GPa and so reset that. HSE06, also in our DFT code, ran on the whole cell at r²SCAN's structures. Its value is its difference from r²SCAN on 2×2, added to r²SCAN's. Taking that on 2×2 with another shift instead moves the energies and shifts that are given by up to 0.01 eV. For 4 of HSE06's sites our DFT code warned that a state with a gap or unpaired electrons might lie lower, which wasn't pursued. Band edges are the bulk crystal's in the same functional, placed in the cell by the potential at its atoms. For the lower density, only each region's lowest site, and any undistorted rival of a distorted one, were relaxed again by r²SCAN in a wider cell, with spin where they had it and values on 3×3. The meshes leave a change of under about 0.03 eV between the densities unresolved. A site has spin only where a moment is given. Nothing has spin–orbit coupling.", "check_against_measurements": "This method failed its check against measurements: r²SCAN missed 14 segregation and partition energies at silicides and germanides by 0.46 eV (root mean square), against 0.28 eV for guessing zero, though nearly all of those rest on one study each and about half weren't at equilibrium. Its shifts at the lowest site missed 22 measured changes in the effective barrier, mostly at unknown densities of dopant, by 0.26 eV, against 0.29 eV for guessing no change, and had the right sign for only 11 of the 15 that were 0.1 eV or more. No measurement tested the segregation energy from the semiconductor's interior, which site is lowest, the barriers themselves, or any value in HSE06 or at the lower density.", "numerical_checks": "In 24 cases at contacts, r²SCAN single points in VASP came within 0.08 eV of our DFT code's for one segregation energy each and any shift, and a finer k-mesh moved those by up to 0.04 eV. A longer search found no lower site for that energy but for a form of Se in Si that only a dense sheet can take. A slab thinner by a fifth moved four dopants' energies at one contact by up to 0.07 eV from the semiconductor's interior and 0.13 eV from the metal's.", "limits": "This is one ordered interface at 0 K, with one dopant atom in each cell. It has no steps, dislocations, vacancies, clusters or second phases, which can dominate a real sample, and nothing tests whether so much of the dopant would dissolve.", "interface": "Calculated figures here are r²SCAN's, unless another method is named. TiN (rock salt, space group Fm-3m, with a = 4.23 Å before straining) is laid with its (001) face on Si(001), and its [1 0 0] direction along the semiconductor's [3 1 0]. The semiconductor has r²SCAN's own lattice, and the contact is strained to fit it, by +1.7% both along that direction and across it. That leaves it under a mean tension of 7.1 GPa, which a relaxed film lacks. That stress lowers a dopant's energy inside the contact by about 0.22 eV for each 5 Å³ that it adds, and does the opposite for one that shrinks the crystal. This orientation was picked because it fits a small cell, and needn't be the one in which a real film grows. The Si ends in a plane of 5 Si, with 2 bonds between those atoms. The next plane has 8 Ti and 8 N, and the one over it 8 Ti and 8 N. The bonds from the semiconductor to the contact, up to 1.2 times the sum of the covalent radii, are 6 Si–Ti of 2.56 to 2.91 Å and 2 Si–N of 1.84 to 1.86 Å. The slab has 30 Å of the semiconductor under 15 Å of the contact. The contact's far face is held on the strained crystal's sites, and is bare. Hydrogen closes every bond of the semiconductor's far face. The learned potential PET-MAD searched over where the contact begins and how the two lie, and r²SCAN relaxed 2 of its lowest structures. The lowest of those was taken. Short anneals with that potential then found no lower arrangement of the same atoms, and in r²SCAN another is only 0.18 eV higher. The search may have missed a lower structure, and kept only abrupt ones, so any mixing or further reaction of the two crystals is left out. The structure wasn't compared with a measured one.", "definitions": "The segregation energy is that of the cell with Ge on the lowest site found at the interface, less that with it on the lowest found in one side's interior, both in place of Si. It is negative where the dopant prefers the interface, which reaches from about 4.0 Å under the boundary to 4.3 Å over it. The boundary is the height at which Si, below, meets TiN. The energies in sites count from that lowest site at the interface. Every cell is neutral and has one dopant, so in an interior too the dopants form a sheet. Its carriers can pass to the other side, 1 to 2 nm away, so that reference isn't a bulk crystal's at a set Fermi level. The shift is the doped cell's barrier for electrons less the clean cell's, from the electrostatic potential at the deep atoms of each side, so that it includes any band bending in the first 1 to 2 nm. The barrier for holes changes by as much the other way. A barrier lies between the Fermi level and a band edge of bulk Si, and is negative where the Fermi level is in that band. Ge was also tried as an interstitial, with DFT only where the potential put that near the lowest. Sites that replace different atoms are compared at the chemical potentials that the crystals Si and TiN set. It wasn't tried in place of Ti or N, where it may lie lower.", "warnings": ["HSE06 had a coarse k-mesh here, on which other contacts' shifts were up to about 0.1 eV off."], "dopant_density_in_1e14_per_cm2": 1.35, "segregation_energy_eV": {"from the interior of Si": {"r2SCAN": -0.16, "HSE06": -0.15}}, "electron_barrier_shift_eV": {"r2SCAN": -0.01, "HSE06": -0.01}, "lowest_site_at_the_interface": {"relaxed_in": "r2SCAN", "place": "the first atomic layer of Si", "sort": "in place of Si", "height_over_the_boundary_A": -1.3, "neighbours": "3 Si at 2.37 to 2.72 Å and 2 Ti at 2.69 to 2.90 Å", "replaces_atom": 120}, "barriers_eV": {"r2SCAN": {"clean": {"for electrons": 0.54, "for holes": 0.24}, "doped": {"for electrons": 0.53, "for holes": 0.25}}, "HSE06": {"clean": {"for electrons": 0.68, "for holes": 0.47}, "doped": {"for electrons": 0.67, "for holes": 0.48}}}, "at_a_lower_density_in_r2SCAN": {"dopant_density_in_1e14_per_cm2": 0.67, "segregation_energy_eV": {"from the interior of Si": -0.16}, "electron_barrier_shift_eV": 0.0, "neighbours_at_the_interface": "3 Si at 2.37 to 2.72 Å and 2 Ti at 2.69 to 2.90 Å"}, "sites": [{"relaxed_in": "r2SCAN", "place": "the interior of Si", "sort": "in place of Si", "height_over_the_boundary_A": -16.0, "neighbours": "4 Si at 2.39 Å", "replaces_atom": 54, "counts_as_the_interface": false, "energy_eV": {"r2SCAN": 0.16, "HSE06": 0.15}}, {"relaxed_in": "r2SCAN", "place": "the seventh atomic layer of Si", "sort": "in place of Si", "height_over_the_boundary_A": -9.2, "neighbours": "4 Si at 2.39 to 2.40 Å", "replaces_atom": 69, "counts_as_the_interface": false, "energy_eV": {"r2SCAN": 0.16}}, {"relaxed_in": "r2SCAN", "place": "the third atomic layer of Si", "sort": "in place of Si", "height_over_the_boundary_A": -3.5, "neighbours": "4 Si at 2.42 to 2.44 Å", "replaces_atom": 123, "counts_as_the_interface": true, "energy_eV": {"r2SCAN": 0.1, "HSE06": 0.08}, "electron_barrier_shift_eV": {"r2SCAN": 0.0, "HSE06": 0.0}}, {"relaxed_in": "r2SCAN", "place": "the second atomic layer of Si", "sort": "in place of Si", "height_over_the_boundary_A": -2.2, "neighbours": "4 Si at 2.38 to 2.54 Å", "replaces_atom": 114, "counts_as_the_interface": true, "energy_eV": {"r2SCAN": 0.09}, "electron_barrier_shift_eV": {"r2SCAN": -0.01}}, {"relaxed_in": "r2SCAN", "place": "the first atomic layer of Si", "sort": "in place of Si", "height_over_the_boundary_A": -1.3, "neighbours": "3 Si at 2.37 to 2.44 Å and 1 Ti at 2.59 Å", "replaces_atom": 115, "counts_as_the_interface": true, "energy_eV": {"r2SCAN": 0.05}, "electron_barrier_shift_eV": {"r2SCAN": 0.02}}, {"relaxed_in": "r2SCAN", "place": "the first atomic layer of Si", "sort": "in place of Si", "height_over_the_boundary_A": -1.3, "neighbours": "3 Si at 2.37 to 2.72 Å and 2 Ti at 2.69 to 2.90 Å", "replaces_atom": 120, "counts_as_the_interface": true, "energy_eV": {"r2SCAN": 0.0, "HSE06": 0.0}, "electron_barrier_shift_eV": {"r2SCAN": -0.01, "HSE06": -0.01}}, {"relaxed_in": "r2SCAN", "place": "the first atomic layer of Si", "sort": "in place of Si", "height_over_the_boundary_A": -1.2, "neighbours": "3 Si at 2.37 to 2.79 Å and 2 Ti at 2.71 to 2.85 Å", "replaces_atom": 120, "moved_off_that_site_A": 0.7, "counts_as_the_interface": true, "energy_eV": {"r2SCAN": 0.02, "HSE06": 0.02}, "electron_barrier_shift_eV": {"r2SCAN": -0.02, "HSE06": -0.02}}], "change_in_an_electrons_potential_energy": {"about": "In r²SCAN, with the dopant on that lowest site: the median over the other atoms in slices of 4 Å, against the deep atoms of Si.", "height_over_the_boundary_A": [-30, -26, -21, -18, -15, -11, -6, -3, 2, 6, 11, 15], "eV": [0.0, 0.0, 0.0, 0.0, 0.0, 0.0, 0.0, 0.0, 0.01, 0.01, 0.01, 0.01]}, "structures": {"about": "Cartesian positions in Å, both relaxed in r²SCAN. The doped one has the lowest site at the interface, and began from PET-MAD's relaxed structure. Atoms count from 1.", "cell": [[3.8496, 7.6993, 0.0], [-7.6993, 3.8496, 0.0], [0.0, 0.0, 61.0836]], "boundary_z": 38.74, "held_atoms": [1, 2, 9, 10, 17, 18, 25, 26, 33, 34, 41, 42, 43, 44, 45, 46, 47, 48, 49, 50, 180, 181, 182, 183, 190, 191, 192, 193, 200, 201, 202, 203, 210, 211, 212, 213, 220, 221, 222, 223, 230, 231, 232, 233, 240, 241, 242, 243, 250, 251, 252, 253], "clean": ["Si 1.914 4.133 7.873", "Si -3.861 3.785 9.159", "Si -3.861 5.714 10.517", "Si -1.936 1.902 11.876", "Si -1.936 3.827 13.236", "Si -3.861 11.524 14.596", "Si -0.011 1.899 15.957", "Si -1.936 9.599 17.317", "Si 1.914 7.982 7.873", "Si -3.861 7.634 9.159", "Si -3.861 9.564 10.517", "Si -1.936 5.752 11.876", "Si -1.936 7.677 13.236", "Si -0.011 3.824 14.596", "Si -0.011 5.749 15.957", "Si -5.786 5.750 17.317", "Si -1.936 4.133 7.873", "Si -3.861 11.484 9.159", "Si -0.011 1.864 10.517", "Si -1.936 9.601 11.876", "Si -5.786 3.827 13.236", "Si -0.011 7.674 14.596", "Si -0.011 9.599 15.957", "Si 1.914 5.750 17.317", "Si -1.936 7.982 7.873", "Si -0.011 3.785 9.159", "Si -0.011 5.714 10.518", "Si -5.786 5.752 11.876", "Si 1.914 3.827 13.236", "Si -3.861 3.824 14.596", "Si -3.861 5.749 15.957", "Si -1.936 1.900 17.317", "Si -5.786 4.133 7.873", "Si -0.011 7.634 9.159", "Si -0.011 9.563 10.517", "Si 1.914 5.752 11.876", "Si 1.914 7.677 13.236", "Si -3.861 7.674 14.596", "Si -3.861 9.599 15.957", "Si -1.936 5.750 17.317", "H 1.915 5.606 7.671", "H -5.786 7.416 6.500", "H -1.936 1.756 7.670", "H 1.914 7.415 6.500", "H -1.935 3.566 6.500", "H -1.937 5.606 7.671", "H -1.935 9.455 7.669", "H -1.936 7.415 6.500", "H -5.785 5.606 7.670", "H -5.785 3.566 6.500", "Si -5.786 3.825 18.677", "Si -0.011 7.674 20.039", "Si -0.011 9.599 21.399", "Si 1.915 5.751 22.760", "Si 1.915 7.676 24.121", "Si -3.861 7.675 25.482", "Si -3.862 9.599 26.844", "Si -1.931 5.741 28.196", "Si -1.934 7.659 29.558", "Si -0.016 3.816 30.934", "Si 1.914 3.825 18.678", "Si -3.861 3.825 20.038", "Si -3.861 5.749 21.398", "Si -1.936 1.901 22.760", "Si -1.936 3.825 24.122", "Si -3.859 11.525 25.483", "Si -0.005 1.902 26.842", "Si -1.939 9.595 28.207", "Si -5.783 3.824 29.566", "Si -0.009 7.675 30.918", "Si 1.913 7.675 18.677", "Si -3.861 7.674 20.038", "Si -3.861 9.600 21.397", "Si -1.937 5.749 22.760", "Si -1.938 7.676 24.118", "Si -0.008 3.824 25.478", "Si -0.011 5.751 26.834", "Si -5.781 5.755 28.209", "Si 1.908 3.840 29.565", "Si -3.853 3.817 30.923", "Si -1.936 3.825 18.677", "Si 3.838 7.675 20.037", "Si -0.012 1.901 21.398", "Si -1.937 9.600 22.758", "Si -5.787 3.825 24.118", "Si -0.014 7.677 25.477", "Si -0.017 9.600 26.839", "Si 1.908 5.758 28.200", "Si 1.912 7.689 29.554", "Si -3.861 7.680 30.913", "Si -1.936 7.675 18.678", "Si -0.011 3.826 20.038", "Si -0.011 5.750 21.400", "Si -5.786 5.750 22.758", "Si -5.783 7.674 24.118", "Si -3.864 3.826 25.480", "Si -3.860 5.749 26.842", "Si -1.937 1.904 28.191", "Si -1.932 3.818 29.560", "Si 3.833 7.691 30.916", "Si -0.006 5.750 32.273", "Si -5.789 5.695 33.697", "Si -5.741 7.621 35.017", "Si -3.733 3.901 36.482", "Si -2.963 5.871 37.786", "Si -0.008 9.591 32.292", "Si 1.953 5.672 33.599", "Si 1.962 7.546 34.968", "Si -3.819 7.685 36.459", "Si -4.519 9.461 37.886", "Si -3.897 5.752 32.265", "Si -1.945 1.863 33.666", "Si -1.974 3.901 34.882", "Si 3.793 7.596 36.510", "Si -0.721 1.951 37.392", "Si -3.832 9.616 32.261", "Si -1.969 5.829 33.581", "Si -1.963 7.769 34.954", "Si -0.063 3.838 36.191", "Si -0.361 5.757 37.490", "Si -0.013 1.894 32.314", "Si -1.927 9.694 33.662", "Si -5.761 3.837 35.187", "Si -0.009 7.681 36.215", "Si -3.103 1.850 37.394", "Ti -3.265 11.116 39.940", "N -3.273 6.156 39.576", "Ti -4.254 9.092 41.889", "N -4.216 4.264 41.935", "Ti -5.172 7.151 44.004", "N -1.339 10.040 44.079", "Ti -2.174 8.205 39.939", "N -2.282 3.321 39.925", "Ti -3.243 6.187 41.915", "N 0.590 9.084 41.991", "Ti -4.233 4.269 44.041", "N -0.373 7.150 44.073", "Ti 0.635 9.079 39.910", "N 0.604 4.201 39.901", "Ti -0.355 7.158 41.972", "N -0.377 2.329 41.990", "Ti -1.345 5.231 44.060", "N 2.508 8.107 44.085", "Ti 1.414 6.198 39.751", "N -6.136 5.215 39.842", "Ti 0.592 4.277 41.978", "N -3.269 11.005 41.937", "Ti -0.367 2.331 44.083", "N -4.231 9.076 44.028", "Ti -5.302 7.080 39.928", "N -1.349 10.057 39.869", "Ti -6.168 5.240 41.971", "N -2.304 8.118 41.919", "Ti -3.266 10.995 44.045", "N -3.260 6.191 44.039", "Ti -4.230 4.161 39.938", "N -0.396 7.240 39.908", "Ti -1.325 10.029 41.971", "N -1.330 5.224 41.949", "Ti -2.305 8.112 44.018", "N -2.299 3.304 44.088", "Ti -1.272 5.145 39.907", "N 2.490 8.087 39.914", "Ti -2.272 3.283 42.001", "N 1.547 6.181 41.914", "Ti 0.589 9.085 44.088", "N 0.589 4.263 44.076", "Ti -0.381 2.341 39.912", "N -4.165 9.104 39.673", "Ti 2.481 8.090 41.983", "N -5.184 7.148 41.913", "Ti 1.546 6.180 44.089", "N -6.149 5.225 44.077", "Ti -6.142 5.226 46.181", "N -2.302 8.113 46.146", "Ti -3.265 11.001 48.260", "N -3.265 6.190 48.271", "Ti -4.226 9.077 50.367", "N -4.226 4.264 50.373", "Ti -5.188 7.151 52.482", "N -1.338 10.038 52.482", "Ti -6.150 5.226 54.584", "N -2.300 8.113 54.584", "Ti -1.346 10.042 46.184", "N -1.339 5.227 46.161", "Ti -2.299 8.114 48.263", "N -2.303 3.304 48.284", "Ti -3.263 6.188 50.359", "N 0.586 9.075 50.373", "Ti -4.225 4.263 52.482", "N -0.376 7.151 52.482", "Ti -1.338 10.038 54.584", "N -1.338 5.226 54.584", "Ti -2.306 3.307 46.174", "N 1.550 6.188 46.165", "Ti 0.587 9.073 48.261", "N 0.589 4.264 48.280", "Ti -0.374 7.151 50.381", "N -0.375 2.339 50.373", "Ti -1.338 5.226 52.482", "N 2.512 8.113 52.482", "Ti -2.300 3.301 54.584", "N 1.549 6.188 54.584", "Ti 2.517 8.108 46.173", "N -5.186 7.152 46.142", "Ti 1.548 6.187 48.251", "N -6.147 5.226 48.279", "Ti 0.587 4.264 50.379", "N -3.262 11.000 50.373", "Ti -0.376 2.339 52.482", "N -4.225 9.076 52.482", "Ti 2.512 8.113 54.584", "N -5.188 7.151 54.584", "Ti -4.223 9.068 46.177", "N -4.225 4.265 46.152", "Ti -5.189 7.150 48.266", "N -1.340 10.038 48.279", "Ti -6.152 5.225 50.368", "N -2.301 8.113 50.373", "Ti -3.263 11.000 52.482", "N -3.263 6.188 52.482", "Ti -4.225 9.076 54.584", "N -4.225 4.264 54.584", "Ti -3.266 6.192 46.184", "N 0.586 9.075 46.175", "Ti -4.225 4.263 48.262", "N -0.379 7.150 48.282", "Ti -1.337 10.037 50.367", "N -1.339 5.226 50.372", "Ti -2.300 8.113 52.482", "N -2.300 3.301 52.482", "Ti -3.263 6.188 54.584", "N 0.587 9.076 54.584", "Ti -0.383 7.153 46.168", "N -0.375 2.338 46.175", "Ti -1.338 5.227 48.262", "N 2.513 8.112 48.284", "Ti -2.300 3.300 50.382", "N 1.549 6.188 50.369", "Ti 0.587 9.076 52.482", "N 0.587 4.263 52.482", "Ti -0.376 7.151 54.584", "N -0.376 2.339 54.584", "Ti 0.592 4.261 46.172", "N -3.265 10.998 46.151", "Ti -0.376 2.342 48.261", "N -4.224 9.073 48.274", "Ti 2.510 8.113 50.382", "N -5.187 7.150 50.374", "Ti 1.549 6.188 52.482", "N -6.150 5.226 52.482", "Ti 0.587 4.264 54.584", "N -3.263 11.000 54.584"], "doped": ["Si 1.914 4.133 7.833", "Si -3.861 3.785 9.119", "Si -3.860 5.714 10.479", "Si -1.935 1.902 11.838", "Si -1.935 3.827 13.199", "Si -3.859 11.523 14.559", "Si -0.009 1.899 15.921", "Si -1.934 9.599 17.282", "Si 1.914 7.982 7.833", "Si -3.861 7.634 9.119", "Si -3.860 9.563 10.478", "Si -1.935 5.751 11.838", "Si -1.934 7.676 13.199", "Si -0.010 3.824 14.560", "Si -0.009 5.749 15.921", "Si -5.783 5.749 17.282", "Si -1.936 4.133 7.833", "Si -3.861 11.484 9.119", "Si -0.010 1.864 10.478", "Si -1.935 9.601 11.838", "Si -5.784 3.827 13.199", "Si -0.009 7.674 14.560", "Si -0.009 9.598 15.921", "Si 1.916 5.749 17.282", "Si -1.936 7.982 7.833", "Si -0.011 3.785 9.119", "Si -0.010 5.714 10.479", "Si -5.785 5.751 11.838", "Si 1.915 3.827 13.199", "Si -3.859 3.824 14.559", "Si -3.859 5.749 15.921", "Si -1.933 1.900 17.282", "Si -5.786 4.133 7.833", "Si -0.011 7.634 9.119", "Si -0.010 9.564 10.478", "Si 1.915 5.751 11.838", "Si 1.915 7.676 13.199", "Si -3.859 7.674 14.559", "Si -3.859 9.598 15.921", "Si -1.934 5.749 17.282", "H 1.915 5.606 7.631", "H -5.786 7.416 6.460", "H -1.936 1.756 7.630", "H 1.914 7.415 6.460", "H -1.935 3.566 6.460", "H -1.937 5.606 7.631", "H -1.935 9.455 7.629", "H -1.936 7.415 6.460", "H -5.785 5.606 7.630", "H -5.785 3.566 6.460", "Si -5.783 3.824 18.643", "Si -0.008 7.674 20.004", "Si -0.007 9.599 21.365", "Si 1.919 5.750 22.727", "Si 1.919 7.675 24.089", "Si -3.856 7.674 25.450", "Si -3.857 9.599 26.813", "Si -1.925 5.740 28.166", "Si -1.929 7.657 29.529", "Si -0.008 3.817 30.904", "Si 1.917 3.824 18.643", "Si -3.857 3.824 20.003", "Si -3.857 5.748 21.365", "Si -1.932 1.900 22.727", "Si -1.932 3.824 24.090", "Si -3.854 11.524 25.451", "Si 0.001 1.901 26.811", "Si -1.933 9.595 28.177", "Si -5.777 3.824 29.537", "Si -0.004 7.674 30.890", "Si 1.916 7.674 18.643", "Si -3.858 7.674 20.004", "Si -3.857 9.600 21.364", "Si -1.932 5.749 22.727", "Si -1.933 7.675 24.086", "Si -0.003 3.824 25.447", "Si -0.005 5.750 26.804", "Si -5.775 5.754 28.179", "Si 1.915 3.839 29.536", "Si -3.845 3.813 30.894", "Si -1.933 3.824 18.643", "Si 3.841 7.675 20.003", "Si -0.008 1.900 21.365", "Si -1.933 9.599 22.725", "Si -5.782 3.825 24.085", "Si -0.009 7.676 25.446", "Si -0.011 9.600 26.808", "Si 1.914 5.758 28.170", "Si 1.917 7.688 29.526", "Si -3.854 7.678 30.886", "Si -1.933 7.674 18.643", "Si -0.008 3.825 20.004", "Si -0.007 5.749 21.366", "Si -5.781 5.749 22.725", "Si -5.779 7.674 24.086", "Si -3.859 3.825 25.448", "Si -3.855 5.748 26.811", "Si -1.931 1.903 28.160", "Si -1.925 3.816 29.530", "Si 3.839 7.692 30.888", "Si 0.000 5.750 32.247", "Si -5.776 5.687 33.667", "Si -5.726 7.613 34.983", "Si -3.729 3.901 36.469", "Si -2.990 5.872 37.788", "Si -0.004 9.589 32.266", "Si 1.959 5.671 33.571", "Si 1.976 7.551 34.932", "Si -3.820 7.683 36.448", "Si -4.519 9.459 37.875", "Si -3.885 5.747 32.237", "Si -1.936 1.868 33.634", "Si -1.972 3.900 34.863", "Si 3.795 7.587 36.491", "Si -0.711 1.939 37.382", "Si -3.826 9.616 32.232", "Si -1.961 5.827 33.560", "Si -1.966 7.768 34.934", "Si -0.047 3.794 36.147", "Ge -0.292 5.754 37.469", "Si -0.003 1.897 32.285", "Si -1.925 9.692 33.638", "Si -5.756 3.833 35.167", "Si 0.006 7.714 36.166", "Si -3.094 1.854 37.386", "Ti -3.265 11.115 39.939", "N -3.284 6.158 39.580", "Ti -4.256 9.093 41.887", "N -4.219 4.266 41.934", "Ti -5.174 7.153 44.003", "N -1.341 10.041 44.078", "Ti -2.175 8.204 39.937", "N -2.284 3.323 39.920", "Ti -3.246 6.188 41.910", "N 0.588 9.085 41.989", "Ti -4.233 4.271 44.039", "N -0.375 7.152 44.071", "Ti 0.628 9.082 39.907", "N 0.600 4.204 39.900", "Ti -0.356 7.159 41.971", "N -0.380 2.331 41.987", "Ti -1.346 5.232 44.058", "N 2.507 8.109 44.083", "Ti 1.426 6.208 39.765", "N -6.140 5.216 39.841", "Ti 0.587 4.275 41.975", "N -3.271 11.006 41.935", "Ti -0.370 2.332 44.082", "N -4.232 9.077 44.027", "Ti -5.308 7.082 39.926", "N -1.351 10.057 39.866", "Ti -6.170 5.241 41.970", "N -2.306 8.119 41.916", "Ti -3.267 10.996 44.043", "N -3.261 6.192 44.037", "Ti -4.235 4.162 39.937", "N -0.398 7.239 39.911", "Ti -1.327 10.030 41.970", "N -1.333 5.226 41.943", "Ti -2.308 8.113 44.016", "N -2.300 3.305 44.086", "Ti -1.275 5.148 39.899", "N 2.489 8.089 39.910", "Ti -2.276 3.287 41.997", "N 1.545 6.183 41.915", "Ti 0.587 9.087 44.086", "N 0.588 4.264 44.074", "Ti -0.386 2.340 39.907", "N -4.167 9.106 39.665", "Ti 2.481 8.095 41.982", "N -5.186 7.149 41.910", "Ti 1.545 6.182 44.085", "N -6.151 5.226 44.075", "Ti -6.143 5.227 46.180", "N -2.303 8.114 46.145", "Ti -3.266 11.001 48.259", "N -3.265 6.191 48.270", "Ti -4.226 9.078 50.366", "N -4.226 4.264 50.373", "Ti -5.188 7.151 52.482", "N -1.338 10.038 52.482", "Ti -6.150 5.226 54.584", "N -2.300 8.113 54.584", "Ti -1.348 10.043 46.183", "N -1.340 5.228 46.159", "Ti -2.300 8.115 48.262", "N -2.303 3.304 48.283", "Ti -3.263 6.188 50.358", "N 0.586 9.076 50.373", "Ti -4.225 4.263 52.482", "N -0.376 7.151 52.482", "Ti -1.338 10.038 54.584", "N -1.338 5.226 54.584", "Ti -2.307 3.308 46.172", "N 1.549 6.189 46.163", "Ti 0.587 9.074 48.260", "N 0.588 4.264 48.279", "Ti -0.375 7.151 50.380", "N -0.375 2.340 50.372", "Ti -1.338 5.226 52.482", "N 2.512 8.113 52.482", "Ti -2.300 3.301 54.584", "N 1.549 6.188 54.584", "Ti 2.517 8.109 46.171", "N -5.187 7.153 46.140", "Ti 1.547 6.188 48.250", "N -6.148 5.227 48.278", "Ti 0.586 4.265 50.378", "N -3.263 11.001 50.373", "Ti -0.376 2.339 52.482", "N -4.225 9.076 52.482", "Ti 2.512 8.113 54.584", "N -5.188 7.151 54.584", "Ti -4.225 9.069 46.176", "N -4.226 4.266 46.150", "Ti -5.190 7.150 48.265", "N -1.341 10.038 48.278", "Ti -6.152 5.226 50.367", "N -2.301 8.113 50.372", "Ti -3.263 11.000 52.482", "N -3.263 6.188 52.482", "Ti -4.225 9.076 54.584", "N -4.225 4.264 54.584", "Ti -3.267 6.193 46.183", "N 0.585 9.076 46.173", "Ti -4.225 4.264 48.260", "N -0.380 7.151 48.280", "Ti -1.337 10.038 50.366", "N -1.339 5.226 50.371", "Ti -2.300 8.113 52.482", "N -2.300 3.301 52.482", "Ti -3.263 6.188 54.584", "N 0.587 9.076 54.584", "Ti -0.384 7.153 46.165", "N -0.376 2.339 46.173", "Ti -1.339 5.227 48.260", "N 2.513 8.112 48.283", "Ti -2.300 3.300 50.381", "N 1.549 6.189 50.368", "Ti 0.587 9.076 52.482", "N 0.587 4.263 52.482", "Ti -0.376 7.151 54.584", "N -0.376 2.339 54.584", "Ti 0.591 4.263 46.170", "N -3.266 10.999 46.150", "Ti -0.377 2.343 48.260", "N -4.224 9.074 48.272", "Ti 2.509 8.113 50.382", "N -5.188 7.151 50.374", "Ti 1.549 6.188 52.482", "N -6.150 5.226 52.482", "Ti 0.587 4.264 54.584", "N -3.263 11.000 54.584"]}, "run_times": ["r²SCAN relaxation in our DFT code, 15 runs (253 atoms): 463 to 930 s each on 16 vCPUs (AMD EPYC).", "search of the dopant's sites with the learned potential PET-MAD (253 atoms): 931 s on 16 vCPUs (AMD EPYC).", "r²SCAN single point in our DFT code, 14 runs (253 to 506 atoms): 424 to 1,519 s each on 32 vCPUs (AMD EPYC).", "HSE06 single point in our DFT code, 10 runs (253 atoms): 294 to 367 s each on 32 vCPUs (AMD EPYC).", "r²SCAN single point in our DFT code, 10 runs (253 atoms): 148 to 219 s each on 16 vCPUs (AMD EPYC).", "r²SCAN relaxation in our DFT code, 3 runs (506 atoms): 919 to 1,050 s each on 32 vCPUs (AMD EPYC).", "r²SCAN band edges of a bulk crystal in our DFT code, 2 runs (2 atoms): 5 s each on 16 vCPUs (AMD EPYC).", "HSE06 band edges of a bulk crystal in our DFT code (2 atoms): 7 s on 16 vCPUs (AMD EPYC)."]}